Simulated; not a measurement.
{"formula": "AgSbF6", "space_group": "Ia-3", "property": "electric field gradients and quadrupole couplings", "method": {"name": "r²SCAN", "program": "dft", "known_error": "In our tests on 74 crystals, 83 quadrupole couplings of various elements lay typically 10% from the measured ones, and within 25% four times in five, though small ones can be far off."}, "notes": ["The gradients are for atoms at rest. Vzz is the tensor's principal value of largest size. A coupling is the size of eQVzz/h, for the isotope's tabulated quadrupole moment Q (Stone, IAEA, INDC(NDS)-0833, 2021).", "Spin–orbit coupling is left out, which can move the gradients at and beside Sb. In our tests it moved some heavy elements' by next to nothing, and Bi's in Bi₂Se₃ by over half.", "The remaining notes are on the crystal's structure and ground state.", "r²SCAN puts Cu's and Ag's filled d levels too high, so such a compound's gap is typically 1 to 2 eV too narrow, and can close.", "With spin–orbit coupling a gap in r²SCAN is usually too narrow, so it needn't be nearer the real one than the gap without."], "caution": "The crystal's structure or ground state is in some doubt; see the notes after the results.", "values": {"sites": {"Ag": {"Vzz_1e21_V_per_m2": 6.14, "asymmetry": 0.0}, "Sb": {"Vzz_1e21_V_per_m2": -0.64, "asymmetry": 0.0, "Vzz_axis": "along ⟨111⟩", "isotope": "121Sb", "quadrupole_coupling_size_MHz": 8.35, "highest_NQR_line_MHz": 2.51}, "F": {"Vzz_1e21_V_per_m2": 16.4, "asymmetry": 0.08}}}, "structure": {"cell": {"a": 9.72}, "sites": [["Ag", "8a", 0, 0, 0], ["Sb", "8b", 0.25, 0.25, 0.25], ["F", "48e", 0.1039, 0.1361, 0.3118]], "relaxed_in": "r²SCAN", "starting_structure": "a measured one from the Crystallography Open Database"}, "ground_state": {"method": "r²SCAN", "program": "dft", "energy_above_hull_meV_per_atom": 0, "magnetic_order": "none"}, "notes_on_the_results": {"notes": ["Among the atoms of Sb, Vzz lies along 4 different directions.", "By Löwdin's projections, Sb's p orbital along the axis of Vzz holds 0.49 electrons, and the two across it 0.48 each on average. These counts move charge from anions to cations, so they compare only between sites with like neighbours, and to about 0.03 electron. In our tests an imbalance of under 0.2 electron followed the gradient poorly.", "The remaining notes are on the crystal's structure and ground state.", "Learned potentials relaxed some other structures of this formula and put them higher, and DFT didn't calculate them, so one may still be lower.", "The ground state's band edges weren't searched for again with spin–orbit coupling, so its gap with that may be too wide."]}, "run_times": {"this_property": ["r²SCAN single point with electric field gradients (32 atoms, 5×5×5 k-mesh): 6 s on 16 vCPUs (AMD EPYC).", "r²SCAN single point (32 atoms, 5×5×5 k-mesh): 9 s on 16 vCPUs (AMD EPYC).", "Together these used 4.0 vCPU-minutes."]}}